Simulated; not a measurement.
{"step": "AlH3(N(CH3)3)* → AlH2(N(CH3)3)* + H*", "face": "θ-CuAl₂(101)", "about": "Part of a network of reactions for the thermal atomic layer deposition of CuAl2 on itself. The slab was cut from the crystal at rev-vdW-DF2's lattice (a = 6.044, c = 4.870 Å), and is 6.3 Å thick, with its lowest 42% of atoms held and Al and Cu outermost. In rev-vdW-DF2 its surface energy is 20% above that of the lowest face that was tried, (001), at chemical potentials midway between those of the film's equilibria with its two neighbouring solids. In rev-vdW-DF2's tests of this slab with Cl, CO and an adatom, a finer k-mesh than the energies' moved an energy of adsorption by up to 0.03 eV (2.5%), a wider cell (where the site was the same) by 0.01 eV (1.1%), and more held layers by 0.11 eV (10.4%), where the percentages are of those energies' mean size. By rev-vdW-DF2's static energies this ending would take up more Al even at the film's Al-poor limit, so a lone fragment here binds to a face that would probably be partly covered. The film is taken to be this form of the crystal, though it may grow in another, or be amorphous.", "method": "Plane-wave PAW DFT in our DFT code. rev-vdW-DF2 made the structures and vibrations, from starts that learned potentials proposed, and r²SCAN+rVV10, optB88-vdW and RPBE are single points on those structures. optB88-vdW is close kin to rev-vdW-DF2, so their agreement shows little, and RPBE has no dispersion, so it binds large fragments too weakly. A star marks what is adsorbed. Each fragment is alone in its cell on a clean face, where a film that grows is crowded and rough. Energies are electronic, with no zero-point energy unless they say so. The slab is Al48Cu24, with its lowest 30 atoms held, in a cell of 1.41 nm² by 25 Å, with a dipole correction. Its k-mesh is 2×2 shifted for structures and 3×3 shifted for energies, which are extrapolated from a Gaussian smearing of 0.2 eV. Each energy had a search for lower electronic states. rev-vdW-DF2's also tested for a magnet, and the other methods have spin only where it found one. Wavenumbers are with the slab held still, so by the reduced mass the stretch of a bond to one of its atoms is too low, by up to about half where that atom is much the lighter. Reactants and products are each at their lowest found, and apart, from runs that aren't among those timed here. For a metal complex that any cycle doses, a whole silane, H2, O2, O3 and N2O, that is only among the forms in which it lands from the gas. Free molecules and solids were relaxed in rev-vdW-DF2 too, in cells and meshes of their own, and each method has one cutoff for them and the slab. Atoms count as bonded within 1.22 times the sum of their covalent radii plus 0.1 Å, and hollows of different stacking aren't told apart.", "search": "The learned potential PET-MAD began 18 scans and 40 guesses with the bonds half made, and refined the lowest, which it also tried at 24 other places. Another learned potential climbed from 32 copies of the lowest tops. A second search began from a low pose of AlH3(N(CH3)3)* that DFT had relaxed, and DFT also tried pulling that apart. DFT tried 4 of the lowest paths, and a lower one may exist. Moves between sites and conformers are taken to be faster than the step. One calculator jumped between all these structures, which is the likely cause of any warning on its trajectory's energy.", "known_errors": ["Against 15 barriers of small molecules on Ru, Rh, Ir and NiAl, derived from measurements (three are those of functionals that match molecular beams, one of them RPBE), the mean absolute error was 0.41 eV (46% of the mean size) in rev-vdW-DF2, 0.50 (55%) in r²SCAN+rVV10, 0.35 (39%) in optB88-vdW and 0.16 (18%) in RPBE. On average rev-vdW-DF2 put the 7 from the gas 0.56 eV (77%) too low, the 5 splittings on the surface 0.29 eV (31%) too low and the 3 recombinations 0.28 eV (22%) too high. In rev-vdW-DF2, 29 differences between them of over 0.2 eV (0.87 on average) were 58% off, and 86% had the right sign. So rev-vdW-DF2 missed our pass mark (0.2 eV and 25%, with differences under 50% off and 85% right in sign). RPBE met it. Trends between faces are barely tested. No measured case had a halogen, a precursor or a large ligand, or was on Mo or a silicide.", "In all 26 whole reactions that were checked against tabulated enthalpies (of metal halides, carbonyls and RuO₄), all four methods put the way from the gaseous precursor to the film too far uphill, by a mean 1.6 to 1.9 eV a molecule (47% to 57% of the mean size). Their spread doesn't show this error, and how it's shared among the steps is unknown.", "A random 162 steps were searched again on PET-MAD alone, about three times as hard and from another seed. In rev-vdW-DF2 its top was over 0.1 eV lower (about 14% of a typical barrier) in 24, and that much higher in 11. Only 10 of the lower ones were converged saddles that lead to the products, and those were at most 0.5 eV lower.", "As a test of the program alone, VASP made r²SCAN+rVV10 single points on the same structures for 1099 steps of smaller fragments without spin. Its barriers differed from our DFT code's by a mean 0.004 eV (0.6% of their mean size), and by at most 0.03."], "outcome": "The top is a saddle that was converged on DFT's forces, with a negative curvature along its mode. DFT relaxations from its two sides gave the structures before and after it. Those could stop at 0.05 eV/Å, so either may be a shelf and no true minimum.", "top_above_the_reactants_eV": {"rev-vdW-DF2": 0.22, "r²SCAN+rVV10": 0.15, "optB88-vdW": 0.27, "RPBE": 0.21, "range": "0.12 eV, 56% of their mean size (0.12 eV without RPBE)"}, "top_above_the_free_molecule_eV": {"rev-vdW-DF2": -0.97, "r²SCAN+rVV10": -1.26, "optB88-vdW": -0.89, "RPBE": -0.08, "range": "1.18 eV, 148% of their mean size (0.37 eV without RPBE)", "signs": "agree"}, "reaction_energy_eV": {"rev-vdW-DF2": -0.29, "r²SCAN+rVV10": -0.42, "optB88-vdW": -0.21, "RPBE": -0.44, "range": "0.23 eV, 68% of their mean size (0.21 eV without RPBE)", "signs": "agree"}, "rates": {"about": "By transition-state theory, at kT/h over the highest in free energy of the top and the two sides, with no tunnelling, diffusion or count of equivalent paths. Where two fragments meet, a constant is per site, and is to be multiplied by both coverages. The adsorbate's atoms vibrate harmonically on a rigid slab, with imaginary modes and those under 50 cm⁻¹ raised to that, which understates the entropy of what is loosely bound.", "°C": [200, 300, 400], "forward": {"rev-vdW-DF2_zero_point_change_to_the_top_eV": -0.06, "rev-vdW-DF2_prefactor_over_the_top_at_300_°C_per_s": "5.9e+12", "log10_rate_constant_per_s": {"rev-vdW-DF2": [11.0, 11.4, 11.6], "r²SCAN+rVV10": [11.8, 12.0, 12.1], "optB88-vdW": [10.5, 10.9, 11.2], "RPBE": [11.1, 11.4, 11.7], "range": [1.3, 1.1, 0.9], "range_without_RPBE": [1.3, 1.1, 0.9]}}, "backward": {"rev-vdW-DF2_zero_point_change_to_the_top_eV": -0.04, "rev-vdW-DF2_prefactor_over_the_top_at_300_°C_per_s": "5.3e+12", "log10_rate_constant_per_s": {"rev-vdW-DF2": [7.7, 8.6, 9.3], "r²SCAN+rVV10": [7.1, 8.2, 8.9], "optB88-vdW": [8.1, 8.9, 9.5], "RPBE": [6.2, 7.4, 8.2], "range": [1.9, 1.5, 1.3], "range_without_RPBE": [1.0, 0.7, 0.6]}}, "from_the_gas": {"about": "Of an ideal gas that is trapped at every collision, and then either leaves or takes this step, on 15 sites a nm².", "collisions_per_site_and_s_at_10_Pa": [8600.0, 7800.0, 7200.0], "log10_chance_per_collision": {"rev-vdW-DF2": [0.0, 0.0, 0.0], "r²SCAN+rVV10": [0.0, 0.0, 0.0], "optB88-vdW": [0.0, 0.0, 0.0], "RPBE": [-3.7, -3.8, -3.8], "range": [3.7, 3.8, 3.8], "range_without_RPBE": [0.0, 0.0, 0.0]}}}, "in_rev-vdW-DF2": {"apart": {"AlH3(N(CH3)3)*": "Al to 3 Al and 1 Cu; H to 1 Al (×2); H to 2 Al", "AlH2(N(CH3)3)*": "Al to 4 Al and 1 Cu; H to 1 Al (×2)", "H*": "H to 1 Al and 1 Cu"}, "along_the_path": {"before": {"eV_against_the_top_on_the_structures_mesh": -0.06, "parting_Al1–H16_Å": 1.8, "bonded": "Al to 2 Al and 1 Cu; H to 1 Al (×3)"}, "top": {"eV_against_the_top_on_the_structures_mesh": 0.0, "parting_Al1–H16_Å": 2.06, "bonded": "Al to 4 Al and 1 Cu; H to 1 Al (×3)"}, "after": {"eV_against_the_top_on_the_structures_mesh": -0.06, "parting_Al1–H16_Å": 2.81, "bonded": "Al to 2 Al and 1 Cu; H to 1 Al (×2); H to 1 Al and 1 Cu"}}, "at_the_top": {"bonds_to_the_slab_Å": {"Al1–Cu(s)": [2.41], "Al1–Al(s)": [2.73, 2.84, 3.15, 3.15], "H15–Al(s)": [1.84], "H16–Al(s)": [1.77], "H17–Al(s)": [1.8]}, "own_bonds_Å": {"Al1–N6": 2.06, "C2–N6": 1.49, "N6–C7": 1.49, "N6–C11": 1.49, "Al1–H15": 1.68, "Al1–H17": 1.78}, "bader_charge_e": -0.47, "bader_charges_e": {"Al1": 1.93, "C2": 0.28, "N6": -1.13, "C7": 0.28, "C11": 0.28}, "work_function_eV": {"clean": 4.6, "with_it": 3.24}, "d_band_centre_of_the_bonded_atoms_when_clean_eV": -3.3, "largest_move_of_a_slab_atom_Å": 0.17, "wavenumbers_cm-1": "295i 53 58 59 105 168 172 243 259 266 293 306 335 410 412 456 506 594 760 798 888 972 978 1035 1079 1082 1091 1129 1216 1223 1226 1240 1390 1391 1423 1430 1431 1434 1449 1453 1462 1493 2921 2928 2933 2998 3010 3016 3039 3042 3045", "structure_Å": "Al1 0.00 0.00 1.20; C2 -0.58 -0.20 4.02; H3 -1.02 0.80 3.89; H4 -1.33 -0.96 3.74; H5 -0.28 -0.35 5.07; N6 0.61 -0.34 3.14; C7 1.63 0.67 3.52; H8 1.95 0.50 4.56; H9 2.49 0.59 2.85; H10 1.20 1.68 3.43; C11 1.19 -1.70 3.29; H12 1.52 -1.85 4.34; H13 2.06 -1.80 2.62; H14 0.44 -2.45 3.02; H15 -1.64 -0.32 1.28; H16 -0.13 -2.02 0.80; H17 -0.29 1.72 1.57; Al(s) -0.43 0.63 -1.85; Al(s) 0.71 -1.78 -0.74; Cu(s) 1.73 0.55 -0.38; Al(s) -2.70 -1.08 -0.02; Al(s) 0.17 2.60 0.06"}}, "doubts": ["Some of these results are doubtful; see the notes after them."], "notes_on_the_results": {"doubts": ["AlH3(N(CH3)3)* is 0.15 eV higher in rev-vdW-DF2 in the lowest pose found with no bond past the usual limit.", "On PET-MAD the molecule broke as it landed in 16 of 112 tries, so it probably also has a faster way to split than this one."]}, "run_times": ["a search for a fragment's poses with the learned potential PET-MAD (89 atoms): 1,087 s on 16 vCPUs (AMD EPYC).", "a search for a step's saddles with the learned potential PET-MAD, 2 runs (89 atoms): 1,240 to 1,286 s each on 16 vCPUs (Intel Xeon).", "rev-vdW-DF2 search for a saddle and its ends in our DFT code, with the learned potential PET-MAD choosing the steps, 4 runs (89 atoms): 211 to 1,498 s each on 16 vCPUs (AMD EPYC, Intel Xeon).", "rev-vdW-DF2 relaxation of a slab in our DFT code (72 atoms): 53 s on 16 vCPUs (Intel Xeon).", "rev-vdW-DF2 single point on a slab in our DFT code, with a search for lower electronic states, 3 runs (72 to 89 atoms): 18 to 499 s each on 16 vCPUs (AMD EPYC, Intel Xeon).", "r²SCAN+rVV10 single point on a slab in our DFT code, with a search for lower electronic states, 2 runs (72 to 89 atoms): 204 to 322 s each on 16 vCPUs (Intel Xeon).", "optB88-vdW single point on a slab in our DFT code, with a search for lower electronic states, 2 runs (72 to 89 atoms): 32 to 50 s each on 16 vCPUs (AMD EPYC, Intel Xeon).", "RPBE single point on a slab in our DFT code, with a search for lower electronic states, 2 runs (72 to 89 atoms): 27 to 95 s each on 16 vCPUs (AMD EPYC, Intel Xeon).", "searches for saddles and their ends with a learned potential, and not DFT (89 atoms): 31 s on one shared H100.", "rev-vdW-DF2 force constants of an adsorbate by finite differences in our DFT code, 3 runs (89 atoms): 365 to 638 s each on 16 vCPUs (AMD EPYC)."]}